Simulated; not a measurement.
{"formula": "CaRhIrGa2", "space_group": "P4/nmm", "property": "plasma frequency and Fermi velocity", "method": {"name": "r²SCAN", "program": "The DFT code and BoltzTraP2 26.3.1", "known_error": "In our tests on 28 metals, its plasma frequencies missed the measured ones by 13% in the median and were mostly too high, most of all in the magnets Fe and FeSn, at 1.7 and 2.6 times the measured."}, "notes": ["BoltzTraP2 interpolated the bands from 720 irreducible k-points. The sums over the Fermi surface are at 300 K, without spin–orbit coupling. The plasma frequency is Drude's, unscreened. All electrons are taken to have one mean free path λ, which isn't calculated. Correlations that make electrons heavier are left out."], "values": {"plasma_frequency_eV": 3.86, "rms_fermi_velocity_1e5_m_per_s": 5.55, "resistivity_times_mean_free_path_1e-16_ohm_m2": 19.2, "lowest_plasma_frequency_eV": 2.81, "highest_plasma_frequency_eV": 4.29, "resistivity_times_mean_free_path_along_best_axis_1e-16_ohm_m2": 15.7, "resistivity_times_mean_free_path_along_worst_axis_1e-16_ohm_m2": 34.8}, "structure": {"origin_choice": 2, "cell": {"a": 4.261, "c": 9.978}, "sites": [["Ca", "2c", 0.25, 0.25, 0.24], ["Rh", "2a", 0.75, 0.25, 0], ["Ir", "2c", 0.25, 0.25, 0.6302], ["Ga", "2b", 0.75, 0.25, 0.5], ["Ga", "2c", 0.25, 0.25, 0.8771]], "relaxed_in": "r²SCAN", "starting_structure": "a calculated one from the Open Quantum Materials Database"}, "ground_state": {"method": "r²SCAN", "program": "dft", "energy_above_hull_meV_per_atom": 0, "magnetic_order": "none"}, "notes_on_the_results": {"notes": ["The plasma frequency is 4.29 eV in the ab plane and 2.81 along c, with a root mean square of 3.86. On their own k-mesh, these sums have 0.34 states per eV and atom at the Fermi level.", "The resistivity times λ is 15.7 × 10⁻¹⁶ Ω m² in the ab plane and 34.8 along c, with a harmonic mean of 19.2."]}, "run_times": {"this_property": ["r²SCAN single point with band energies (10 atoms, 256 k-points, bands at 50 k-points): 22 s on 4 vCPUs (AMD EPYC).", "r²SCAN single point with band energies, 6 runs (10 atoms, 256 k-points): from 10 s (bands at 126 k-points) to 20 s (bands at 720 k-points) on 16 vCPUs (AMD EPYC), summing to 84 s.", "BoltzTraP2, band interpolation and Boltzmann transport, 4 runs (10 atoms, 8 bands): from 4 s (126 irreducible k-points) to 9 s (720 irreducible k-points) on 4 vCPUs, summing to 23 s.", "Together these used 25 vCPU-minutes."]}}